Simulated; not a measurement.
{"material": "amorphous SiO₂/largely crystalline HfO₂ with an oxide layer of 75% Mo and 25% Ti", "family": "dipole layers between amorphous silica and largely crystalline hafnia", "design": {"dopant": "Mo", "codopant": "Ti", "share": 25}, "added_cations_1e14_per_cm2": {"Mo": 5.44, "Ti": 1.81}, "method": "Learned potentials made this structure. NEP89 quenched the two films, and PET-MAD relaxed them, and then, with every mass set to 25 u, melted the middle of the stack at 5000 K, held it at 3200 K for 4.5 ps, cooled it to 1400 K in 9 ps and then to 100 K, and relaxed it. r²SCAN at 500 eV (PAW, Γ point, dipole correction) then relaxed it for up to 12 steps, towards 0.12 eV/Å. Atoms tagged 0 stayed where the potentials put them, and those tagged 2 moved as one body. The undoped stacks' and crystalline oxides' values were calculated beforehand in the DFT code, with the same PAW files. A threshold shift is the vacuum step of a blank, which is the same stack with a layer of HfO₂, less this stack's.", "check_against_measurements": "This method missed its check: for six elements, differences between mean shifts were 0.32 V off, where 0.25 was allowed and predicting no change gives 0.44. That supports a large change's direction, and not its size. The other quantities are unchecked. No measured shift was compared for Mo. Measured with Ti alone, in other stacks: about +0.25 V for 1 nm of its oxide (Maeng et al., Applied Physics Letters 96, 082905, 2010).", "limits": "There is no silicon channel, gate metal or fixed charge, and the layer was put at the interface by hand. The potentials have no explicit long-range electrostatics. PET-MAD's energies favour large dipoles more than r²SCAN's do, so it probably exaggerates differences between layers. The slab's free faces can set its gap. The melt's height is fixed by an assumed volume for each oxide, which the added thickness mostly repeats.", "note": "This is one small glass. Its step scatters from glass to glass by 0.6 to 1.2 V, depending on the layer, so only the mean of many is a prediction. A state's shares are as the DFT code divides it among the atoms, and another division would give other shares.", "zero_of_the_shifts": "The blank only adds HfO₂ to HfO₂, which should shift nothing, yet its vacuum step lies 0.26 ± 0.05 V from that of the stack with no layer, for an unknown cause. So the zero of these shifts is unsure by about that much, and those from the blank were mostly more negative than the measured ones.", "threshold_shift_of_all_cells_V": {"mean": -0.298, "standard_error": 0.073, "cells": 119, "mean_from_the_stack_with_no_layer": -0.015}, "r2SCAN": {"vacuum_step_hafnia_less_silica_eV": -0.926, "slab_gap_eV": 1.99, "highest_filled_state_shares": {"O": 0.95, "Si": 0.0, "Hf": 0.02, "Mo": 0.0, "Ti": 0.02}, "lowest_empty_state_shares": {"O": 0.42, "Si": 0.02, "Hf": 0.0, "Mo": 0.56, "Ti": 0.0}, "threshold_shift_V": -0.413, "largest_force_left_eV_per_angstrom": 0.808, "dopants": {"Mo": {"effective_coordination_number": 4.2, "oxygen_bond_angstrom": 1.809, "share_of_its_oxygens_on_Si": 0.21, "share_of_its_oxygens_on_Hf": 0.54}, "Ti": {"effective_coordination_number": 4.93, "oxygen_bond_angstrom": 1.92, "share_of_its_oxygens_on_Si": 0.33, "share_of_its_oxygens_on_Hf": 0.33}}, "Si_O_Si_bridges": 41, "oxygens_on_one_Si": 14, "O_O_bonds": 0}, "structure_from_the_learned_potentials": {"cell_angstrom": [10.5, 10.5, 31.0], "elements": "O Si O O O O Si O O O Si O O O Si O O Si O Si O Si O O O Si O Si Si O Si Si O O O O Si O O O O O Si O O O O O Si Si Si Si O O O O O O O O Si O O Si Si Si O O Si O Si O Hf O O O Hf Hf Hf O O O Hf Hf O O O Hf Hf O O Hf O O O O Hf O O Hf Hf Hf O O O O O O Hf O Hf O O O O O Hf O Hf Hf O Hf O Hf O O O O O O Hf O Hf O O O O O Hf Hf O O O O Mo Mo O O O O O Ti O O O Mo O O O O O O O O Ti O Mo Mo O O Mo O O O", "tags": "101011110110010110111010100010111101110000100001001010100100000101101100222222211122122112121111122112221122211121212121212121212211221212111211111111111111111111111111111111", "positions_angstrom": [[1.117, 9.84, 15.537], [9.276, 6.598, 9.111], [1.379, 10.402, 10.806], [2.996, 5.014, 5.394], [6.517, 1.698, 11.472], [0.256, 6.349, 12.806], [3.85, 7.189, 13.331], [0.276, 0.661, 13.169], [1.563, 6.036, 7.125], [8.928, 6.482, 10.686], [0.304, 0.915, 11.576], [9.256, 2.443, 7.679], [2.486, 1.594, 9.118], [4.776, 1.331, 13.58], [8.118, 1.306, 7.568], [9.236, 0.975, 10.952], [8.419, 5.092, 12.769], [5.619, 5.34, 8.665], [3.937, 0.864, 11.219], [2.819, 0.378, 10.152], [4.43, 6.932, 14.767], [3.418, 9.474, 7.648], [1.127, 9.58, 18.3], [8.483, 7.932, 8.593], [5.249, 9.608, 15.282], [4.455, 5.193, 6.097], [5.246, 6.572, 5.735], [1.819, 4.564, 6.462], [4.964, 1.811, 12.029], [4.248, 5.209, 7.755], [4.063, 7.965, 18.498], [1.112, 3.677, 10.499], [4.529, 3.352, 11.986], [10.385, 4.445, 11.166], [0.328, 7.123, 9.058], [7.366, 7.459, 13.198], [10.451, 10.119, 14.4], [2.546, 4.419, 10.637], [0.644, 3.569, 8.966], [4.739, 2.2, 7.811], [10.146, 8.079, 6.683], [4.772, 8.794, 7.072], [0.897, 7.481, 13.772], [6.522, 4.073, 8.146], [7.016, 1.912, 6.534], [3.622, 9.763, 9.251], [6.17, 6.789, 8.193], [10.347, 8.704, 13.597], [5.922, 2.996, 7.055], [5.887, 7.631, 6.82], [7.628, 0.892, 10.576], [8.675, 8.676, 7.167], [6.362, 1.559, 15.892], [8.685, 10.321, 7.216], [1.084, 2.307, 11.335], [0.257, 4.085, 6.358], [2.465, 3.141, 6.983], [2.376, 7.817, 13.161], [2.119, 8.528, 7.501], [7.323, 1.287, 8.982], [10.026, 3.853, 7.812], [3.101, 0.407, 6.915], [5.366, 3.873, 5.795], [4.014, 4.704, 11.275], [0.922, 7.451, 7.564], [9.659, 5.641, 11.881], [7.062, 7.21, 16.807], [9.201, 5.213, 8.212], [7.752, 5.963, 13.933], [5.131, 5.098, 10.169], [3.167, 1.871, 7.663], [7.318, 8.254, 6.329], [9.6, 2.466, 24.076], [8.245, 9.469, 25.537], [2.994, 5.965, 25.547], [8.244, 5.965, 25.538], [9.612, 5.964, 24.07], [6.943, 4.213, 25.176], [9.612, 9.467, 24.068], [0.157, 7.635, 20.579], [3.505, 0.947, 19.831], [5.978, 4.216, 17.36], [1.698, 7.715, 25.177], [6.949, 7.716, 25.168], [4.719, 6.619, 17.979], [8.186, 0.729, 23.586], [5.795, 2.468, 25.605], [5.328, 5.787, 16.28], [8.579, 7.488, 21.424], [2.936, 4.208, 23.595], [9.062, 0.026, 15.103], [1.69, 0.717, 25.184], [8.938, 5.286, 17.552], [6.795, 10.041, 21.054], [5.386, 8.99, 18.796], [0.348, 1.602, 17.382], [2.391, 0.866, 21.509], [0.542, 2.466, 25.606], [5.465, 4.213, 23.792], [9.877, 3.296, 17.527], [7.048, 4.403, 21.64], [4.36, 5.966, 24.074], [0.216, 4.213, 23.793], [5.804, 5.971, 25.596], [1.648, 5.504, 21.525], [9.609, 2.496, 21.945], [2.948, 7.718, 23.592], [5.464, 0.72, 23.792], [4.348, 2.467, 24.083], [9.294, 9.492, 21.94], [0.129, 4.141, 21.108], [4.09, 5.812, 21.965], [5.805, 9.464, 25.598], [1.827, 3.013, 21.469], [5.475, 7.717, 23.78], [6.823, 2.138, 21.721], [6.943, 0.718, 25.175], [8.028, 4.005, 20.017], [4.359, 9.467, 24.076], [8.372, 0.896, 21.505], [2.986, 2.468, 25.565], [2.093, 7.518, 21.423], [8.187, 4.207, 23.588], [6.589, 3.172, 18.838], [0.553, 5.969, 25.6], [6.156, 1.133, 19.163], [2.994, 9.469, 25.548], [4.151, 9.995, 21.938], [0.216, 0.72, 23.793], [2.935, 0.729, 23.597], [2.039, 1.047, 18.215], [8.165, 2.279, 17.892], [1.691, 4.213, 25.183], [8.236, 2.468, 25.555], [1.824, 6.28, 17.875], [0.227, 7.716, 23.783], [1.516, 9.508, 21.553], [8.2, 7.718, 23.582], [5.265, 0.906, 21.029], [0.064, 9.611, 19.989], [0.959, 0.962, 20.042], [0.552, 9.463, 25.599], [2.533, 3.004, 18.004], [6.962, 6.358, 21.492], [6.486, 8.344, 11.888], [8.751, 6.794, 16.72], [3.226, 7.822, 19.884], [3.184, 8.588, 17.26], [9.019, 2.75, 15.607], [8.064, 8.274, 19.539], [6.318, 7.265, 10.661], [1.43, 8.428, 16.735], [5.432, 3.945, 20.496], [3.975, 5.912, 12.333], [0.797, 4.283, 16.316], [2.217, 4.669, 17.287], [3.548, 0.942, 16.521], [7.606, 10.12, 17.454], [4.095, 2.407, 21.985], [8.965, 6.461, 14.928], [9.466, 5.722, 21.947], [6.589, 5.292, 14.72], [7.213, 9.826, 11.058], [3.535, 4.778, 16.104], [8.254, 1.331, 16.162], [0.233, 4.015, 19.197], [7.054, 9.737, 19.043], [3.381, 4.261, 21.273], [9.906, 8.002, 17.254], [4.826, 8.428, 12.583], [4.873, 0.738, 15.361], [3.163, 4.634, 19.644], [8.86, 0.244, 19.662], [1.158, 7.171, 15.337]]}, "structure_after_r2SCAN": {"cell_angstrom": [10.5, 10.5, 31.0], "elements": "O Si O O O O Si O O O Si O O O Si O O Si O Si O Si O O O Si O Si Si O Si Si O O O O Si O O O O O Si O O O O O Si Si Si Si O O O O O O O O Si O O Si Si Si O O Si O Si O Hf O O O Hf Hf Hf O O O Hf Hf O O O Hf Hf O O Hf O O O O Hf O O Hf Hf Hf O O O O O O Hf O Hf O O O O O Hf O Hf Hf O Hf O Hf O O O O O O Hf O Hf O O O O O Hf Hf O O O O Mo Mo O O O O O Ti O O O Mo O O O O O O O O Ti O Mo Mo O O Mo O O O", "tags": "101011110110010110111010100010111101110000100001001010100100000101101100222222211122122112121111122112221122211121212121212121212211221212111211111111111111111111111111111111", "positions_angstrom": [[0.973, 10.112, 15.493], [9.276, 6.598, 9.111], [1.398, 10.471, 10.823], [2.996, 5.014, 5.394], [6.536, 1.856, 11.429], [0.07, 6.53, 12.788], [3.669, 7.366, 13.198], [0.31, 0.886, 13.136], [1.563, 6.036, 7.125], [8.845, 6.464, 10.648], [0.333, 1.036, 11.543], [9.256, 2.443, 7.679], [2.486, 1.594, 9.118], [4.818, 1.417, 13.516], [8.118, 1.306, 7.568], [9.262, 1.098, 10.919], [8.3, 5.139, 12.748], [5.619, 5.34, 8.665], [4.002, 0.928, 11.159], [2.844, 0.401, 10.157], [4.102, 7.172, 14.694], [3.418, 9.474, 7.648], [0.776, 9.875, 18.135], [8.483, 7.932, 8.593], [5.159, 9.88, 15.471], [4.455, 5.193, 6.097], [5.246, 6.572, 5.735], [1.819, 4.564, 6.462], [4.981, 1.919, 11.988], [4.248, 5.209, 7.755], [3.85, 8.438, 18.388], [1.12, 3.777, 10.488], [4.476, 3.444, 11.959], [10.413, 4.536, 11.205], [0.328, 7.123, 9.058], [7.307, 7.577, 13.048], [10.364, 10.357, 14.324], [2.544, 4.541, 10.561], [0.644, 3.569, 8.966], [4.739, 2.2, 7.811], [10.146, 8.079, 6.683], [4.772, 8.794, 7.072], [0.758, 7.715, 13.649], [6.522, 4.073, 8.146], [7.016, 1.912, 6.534], [3.622, 9.763, 9.251], [6.17, 6.789, 8.193], [10.227, 8.954, 13.489], [5.922, 2.996, 7.055], [5.887, 7.631, 6.82], [7.645, 0.993, 10.586], [8.675, 8.676, 7.167], [6.344, 1.862, 15.808], [8.685, 10.321, 7.216], [1.151, 2.401, 11.295], [0.257, 4.085, 6.358], [2.465, 3.141, 6.983], [2.204, 7.972, 12.918], [2.119, 8.528, 7.501], [7.323, 1.287, 8.982], [10.026, 3.853, 7.812], [3.101, 0.407, 6.915], [5.366, 3.873, 5.795], [3.992, 4.807, 11.253], [0.922, 7.451, 7.564], [9.563, 5.683, 11.887], [6.822, 7.547, 16.615], [9.201, 5.213, 8.212], [7.596, 6.084, 13.843], [5.153, 5.167, 10.176], [3.167, 1.871, 7.663], [7.318, 8.254, 6.329], [9.224, 2.935, 23.816], [7.869, 9.939, 25.276], [2.619, 6.435, 25.286], [7.869, 6.434, 25.278], [9.237, 6.434, 23.809], [6.568, 4.682, 24.915], [9.237, 9.936, 23.807], [-0.162, 8.081, 20.352], [3.146, 1.35, 19.496], [5.741, 4.589, 17.159], [1.322, 8.185, 24.916], [6.574, 8.185, 24.907], [4.508, 7.079, 17.897], [7.811, 1.199, 23.326], [5.419, 2.937, 25.344], [5.099, 6.199, 16.215], [8.227, 7.945, 21.195], [2.561, 4.677, 23.335], [8.935, 0.325, 14.891], [1.314, 1.187, 24.923], [8.528, 5.486, 17.436], [6.448, 10.523, 20.817], [5.152, 9.463, 18.63], [-0.214, 1.663, 17.04], [2.03, 1.319, 21.204], [0.167, 2.935, 25.345], [5.09, 4.683, 23.531], [9.855, 3.626, 17.294], [6.547, 4.872, 21.421], [3.985, 6.435, 23.813], [-0.159, 4.683, 23.533], [5.429, 6.44, 25.336], [1.383, 5.94, 21.207], [9.289, 2.937, 21.696], [2.573, 8.187, 23.332], [5.089, 1.189, 23.531], [3.972, 2.936, 23.822], [8.936, 9.961, 21.69], [-0.245, 4.635, 20.884], [3.829, 6.14, 21.687], [5.43, 9.934, 25.337], [1.481, 3.476, 21.153], [5.1, 8.187, 23.519], [6.436, 2.6, 21.461], [6.568, 1.188, 24.914], [7.714, 4.488, 19.934], [3.984, 9.937, 23.815], [8.003, 1.386, 21.278], [2.61, 2.938, 25.304], [1.71, 8.002, 21.184], [7.812, 4.676, 23.327], [6.458, 3.577, 18.595], [0.178, 6.439, 25.34], [5.898, 1.576, 18.872], [2.618, 9.938, 25.287], [3.788, 10.499, 21.66], [-0.159, 1.19, 23.532], [2.56, 1.199, 23.336], [1.678, 1.295, 17.862], [8.054, 2.779, 17.766], [1.316, 4.682, 24.922], [7.861, 2.937, 25.295], [1.563, 6.939, 17.78], [-0.149, 8.186, 23.523], [1.144, 9.988, 21.329], [7.824, 8.187, 23.322], [4.908, 1.356, 20.705], [-0.317, 10.051, 19.779], [0.617, 1.382, 19.714], [0.177, 9.932, 25.338], [1.619, 3.31, 17.746], [6.618, 6.824, 21.26], [6.367, 8.499, 11.829], [8.492, 7.001, 16.602], [2.993, 8.294, 19.761], [2.966, 9.097, 17.179], [8.913, 3.149, 15.423], [7.832, 8.735, 19.329], [6.213, 7.457, 10.565], [1.239, 8.632, 16.696], [5.04, 4.352, 20.2], [3.906, 6.043, 12.274], [0.484, 5.031, 16.247], [1.852, 5.221, 17.373], [3.459, 1.426, 16.418], [7.432, 10.499, 17.238], [3.722, 2.868, 21.697], [8.791, 6.598, 14.843], [9.184, 6.236, 21.728], [6.315, 5.602, 14.587], [7.223, 9.956, 11.081], [3.258, 5.154, 16.318], [8.353, 1.649, 16.063], [-0.06, 4.609, 18.983], [6.826, 10.209, 18.817], [3.048, 4.665, 20.959], [9.682, 8.189, 17.083], [4.704, 8.566, 12.53], [4.845, 1.033, 15.356], [2.803, 4.977, 19.276], [8.513, 0.735, 19.443], [1.065, 7.478, 15.204]]}, "run_times": ["melt and quench of 2 cells with the learned potential PET-MAD, 64 runs (174 atoms): 2,381 to 6,620 s each on 4 vCPUs (AMD EPYC, Intel Xeon).", "r²SCAN relaxation, 127 runs (174 atoms): 99 to 1,526 s each on 16 vCPUs (AMD EPYC, Intel Xeon).", "HSE06 single point, 4 runs (174 atoms): 614 to 946 s each on 16 vCPUs (AMD EPYC, Intel Xeon)."]}